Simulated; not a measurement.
{"formula": "NiTiO3", "space_group": "R-3", "property": "orbital make-up of the electronic states", "method": {"name": "r²SCAN+U (U = 2.4 eV on Ni and 1.4 eV on Ti), with Löwdin's projections of the states", "program": "our DFT code", "known_error": "In our tests on eleven compounds of Cr to Ni, VASP's U, which acts on other orbitals than our DFT code's, gave the d states 1 to 9 points more of the valence edge, in one made the lowest empty state another band's, and moved the d states' centre up by up to 0.4 eV and the anion's p down by up to 0.6 in the five where those were compared, while another choice of orbitals often changes a share by 10 to 60% of itself."}, "notes": ["Our DFT code projects the states on free atoms' orbitals, made orthogonal by Löwdin's method, and our own script averages over energy, so counts and shares are approximate.", "A shell's centre is the mean energy of the middle 80% of its filled states, over all its element's atoms, and its marks are the means around their 10% and 90% points. Its count includes its share of the bonds, so a formally empty shell has one too.", "What a shell has below the lowest energy that is counted, as in the 2s bands of N, O and F, is left out, so its count can be short.", "Energies are from the valence-band top, and states are counted down to −12 eV. A shell may have gaps between its marks, so its centre is a mean and needn't be a level. Weight in a distant band can pull a mark far out, and the centre too.", "The U lowers the filled states of the shell that it acts on and raises the empty ones, so these figures depend on its size.", "The shares of the highest filled and the lowest empty state are means over any states that are degenerate with them. Those within 0.3 eV can differ, since a flatter band nearby can outweigh that state.", "The rest of the states lies in shells that aren't named, such as most elements' outer s, or in no orbital, as between the atoms. Most metals' empty p shells aren't projected on, so their neighbours' counts and shares take in part of that weight.", "The remaining notes are on the crystal's structure and ground state.", "In our tests on oxides of divalent Mn or Ni, the gap in r²SCAN with a U was mostly too narrow, by up to 1.8 eV.", "r²SCAN+U can choose the wrong magnetic order, or give one to a crystal that really has none."], "structure": {"cell": {"a": 5.042, "c": 13.797}, "sites": [["Ni", "6c", 0, 0, 0.1496], ["Ti", "6c", 0, 0, 0.356], ["O", "18f", 0.0157, 0.7015, 0.2533]], "relaxed_in": "r²SCAN+U (U = 2.4 eV on Ni and 1.4 eV on Ti)", "starting_structure": "a measured one from the Crystallography Open Database"}, "values": {"filled_shells": {"Ni 3d": {"electrons_per_atom": 8.2, "centre_eV": -2.41, "lower_mark_eV": -5.0, "upper_mark_eV": -0.6}, "Ti 3d": {"electrons_per_atom": 1.9, "centre_eV": -3.26, "lower_mark_eV": -5.1, "upper_mark_eV": -1.0}, "O 2p": {"electrons_per_atom": 5.0, "centre_eV": -2.73, "lower_mark_eV": -5.0, "upper_mark_eV": -0.6}}, "shares_within_0.3_eV_of_the_valence_band_top_percent": {"O 2p": 69, "Ni 3d": 25, "Ti 3d": 4, "the rest": 2}, "shares_within_0.3_eV_of_the_conduction_band_bottom_percent": {"Ti 3d": 66, "Ni 3d": 22, "O 2p": 8, "the rest": 4}, "shares_of_the_highest_filled_state_percent": {"O 2p": 71, "Ni 3d": 23, "Ti 3d": 5, "the rest": 1}, "shares_of_the_lowest_empty_state_percent": {"Ti 3d": 68, "Ni 3d": 23, "O 2p": 6, "the rest": 3}}, "ground_state": {"method": "r²SCAN+U", "program": "our DFT code", "energy_above_hull_meV_per_atom": 0, "magnetic_order": "antiferromagnetic"}, "run_times": {"this_property": ["Our DFT code, r²SCAN+U single point with density of states (20 atoms, 6×6×6 k-mesh, 13×13×13 k-mesh for the density of states, spin-polarised): 34 s on 16 vCPUs (AMD EPYC)."]}}